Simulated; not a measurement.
{"property": "core-level binding energies and their shifts (XPS)", "surface": "bare Rh(111)", "species": "Zr(NMe2)4 (tetrakis(dimethylamido)zirconium), adsorbed whole. Its Zr is bonded to 3 Rh of the surface; 3 of its N are each bonded to 1 Rh of the surface.", "structure_from": "r²SCAN+rVV10 in our DFT code relaxed it, after a search with a learned potential. It's the lowest structure found in which the adsorbate stays whole, and its reactions, which may lead lower, weren't searched for. In that functional it lies at -4.21 eV from the clean slab and the free adsorbate.", "series": ["Core levels after adsorption of compounds of Zr on bare Rh(111), changing the ligands", "Core levels after adsorption of the compounds M(NMe2)4 on bare Rh(111), changing the central atom M", "Core levels after adsorption of Zr(NMe2)4 on the close-packed faces of bare metals, changing the metal"], "slab": "The slab was cut from the bulk crystal, with 4 atomic layers. The lowest 2 are held at the bulk's places. Here its cell has 64 Rh, Zr, 8 C, 4 N and 24 H in all, on 0.99 nm², which makes 1.01 of the added species per nm².", "definition": "A binding energy is the energy that takes one electron out of that atom's core shell, with the other electrons relaxed and the nuclei held, as in the main line of an X-ray photoelectron spectrum (XPS). It counts from the Fermi level. For a shift from a gas, the clean face's work function is added. A shift is this line less the other, so that a positive one is a higher binding energy. Its initial-state part is the change in the depth of the shell's Kohn–Sham level without a hole, and its final-state part is the rest, which is negative where the hole is better screened. Satellites, multiplets and vibrations are left out.", "method": "Plane-wave PAW DFT in VASP 6.6.1, in r²SCAN, RPBE and PBEsol, all on that one structure, with a cutoff of 450 eV, real-space projectors, Gaussian smearing of 0.15 eV, a Γ-centred 3×3 mesh, and the Coulomb kernel cut off across the vacuum. The PAW files are Rh, Zr_sv, C, N_GW and H. Each energy is the difference of two self-consistent total energies, with and without the hole (ΔSCF). The hole is spherical and has no spin, and the rest of the core is frozen. The runs have no spin. The electron goes to the Fermi level. Our own classical correction, for a charge and its mirror image with the calculated dipole, takes out the repulsion of the hole's periodic images. Charges are Bader's, from critic2, and count the hole's own. They're only a rough guide to a shift, since a hole makes its atom's basin swell, and the border between two atoms of one element moves easily. So a species' gain of Bader electrons overstates what the hole draws from the slab, most of all where its atom is bonded to the surface. A bond here is a distance within about 0.4 Å of the sum of two covalent radii.", "scale": "The calculation gives only differences, so each functional is made to match one measured line of each element, which no shift depends on: Zr 3d5/2 at 178.8 eV from the Fermi level in zirconium (as given by the X-Ray Data Booklet); N 1s at 405.52 eV in NH3 gas (as given by Jana and Herbert, 2023); C 1s at 290.84 eV in CH4 gas (as given by Wang and Chong, 2025); Rh 3d5/2 at 307.2 eV from the Fermi level in rhodium (as given by the X-Ray Data Booklet).", "known_errors": "Our lab check was on faces of metals, clean and with atoms or small molecules. r²SCAN missed 19 measured shifts of the substrate's own top atoms by 0.07 eV on average, or 20% of their mean size (RPBE by 0.06 eV and PBEsol by 0.06 eV), and by 0.1 at most, and had the right sign in 15 of the 15 of 0.2 eV or more. It missed 34 binding energies by 0.20 eV on average, or 0.05% (RPBE by 0.26 eV and PBEsol by 0.27 eV), and by 0.7 at most. In a change of those from one species or surface to another it missed by 0.29 eV, or 23% of the changes' mean size. That met our own marks. It had no case like this one, with such a species on this sort of substrate, so these values' errors may be larger. A transition metal's own line in a compound is less sure: r²SCAN missed 6 measured shifts of Ti, Cr, Fe and Co between gases by 0.45 eV on average, or 18% (HSE06 by 0.30 eV). The scale of Zr is set in a metallic crystal, and carries over to other materials less well. On such scales r²SCAN's binding energies of gases were off from measurements by -0.1 to +0.1 eV for Sn, -1.2 to -0.3 eV for Ti, -1.1 to -0.3 eV for Cr, +0.3 to +0.4 eV for Fe and +0.2 to +0.9 eV for Co (at most 0.3%), and no other element was tested. A distance between such a line and another element's has that error too, and shifts between like compounds should be surer. On the molecules by which we chose the PAW files, r²SCAN's shifts differed on average from those of all-electron PySCF, whose whole core relaxes, by 0.05 eV for Zr (2%; 4 molecules; 0.05 eV in the final-state part alone), 0.04 eV for N (1%; 8 molecules; 0.02 eV in the final-state part alone) and 0.05 eV for C (1%; 10 molecules; 0.03 eV in the final-state part alone). No all-electron calculation has tested the frozen core of Rh. In tests on Al, Cu or Ru, a line moved by 0.02 eV on average and 0.07 at most with the holes twice as far apart, at the same coverage (6 holes, in PBEsol); by 0.01 eV on average and 0.02 at most with a finer k-mesh (6 holes, in PBEsol); by 0.04 eV on average and 0.14 at most with a cutoff of 600 eV and exact projectors (6 holes, in r²SCAN). At the top of a tall species the holes' distance moved one by 0.11 eV. No thicker slab of a metal was tested. No shift of a surface species from a free molecule was checked against measurements, and such a one also has the error of the face's vacuum level. The lines are for this coverage, and include the field of the species in the other cells. In three PBEsol tests outside metals, a quarter of the coverage moved a line by 0.14 to 0.37 eV, or 14 to 27% of the species' change to the vacuum level. A line also depends on its structure: bonds 0.02 Å shorter moved one molecule's Hf 4f by 0.22 eV.", "substrate": {"about": "Its own lines are of a hole in a supercell of 64 atoms of the bulk crystal, at the slab's calculated lattice. The scales' crystals have lattices of their own, so even a pure metal's line can differ a little from the one that sets its scale.", "binding_energy_eV": {"Rh 3d5/2": {"r²SCAN": 307.22, "RPBE": 307.22, "PBEsol": 307.22}}, "clean_face's_work_function_eV": {"r²SCAN": 5.14, "RPBE": 4.97, "PBEsol": 5.29}, "work_function_with_the_species_in_r²SCAN_eV": 3.35}, "lines": [{"line": "Zr 3d5/2", "atom": "Zr1", "which_is": "Zr in Zr(NMe2)4, bonded to 4 N, and to 3 Rh of the surface", "atoms_like_it_with_itself": 1, "bond_lengths_ang": {"N": [2.11, 2.16, 2.16, 2.17], "surface Rh": [2.77, 2.83, 2.83]}, "height_over_the_clean_face's_outermost_heavy_atom_ang": 2.5, "binding_energy_eV": {"r²SCAN": 180.02, "RPBE": 179.88, "PBEsol": 179.75}, "shifts": [{"from": "free Zr(NMe2)4's Zr bonded to 4 N", "eV": {"r²SCAN": -0.06, "RPBE": -0.18, "PBEsol": 0.11}, "initial-state_part_in_r²SCAN_eV": 2.2, "final-state_part_in_r²SCAN_eV": -2.26}], "in_r²SCAN": {"bader_charge_without_and_with_the_hole_e": [2.21, 1.99], "species'_gain_of_bader_electrons_with_the_hole": 0.96, "correction_for_the_hole's_images_already_included_eV": -0.01}}, {"line": "N 1s", "atom": "N2", "which_is": "N in Zr(NMe2)4, bonded to 2 C and Zr, and to Rh of the surface", "atoms_like_it_with_itself": 3, "bond_lengths_ang": {"C": [1.46, 1.46], "Zr": [2.16], "surface Rh": [2.16]}, "height_over_the_clean_face's_outermost_heavy_atom_ang": 2.3, "binding_energy_eV": {"r²SCAN": 398.49, "RPBE": 398.5, "PBEsol": 398.63}, "shifts": [{"from": "free Zr(NMe2)4's N bonded to 2 C and Zr", "eV": {"r²SCAN": 0.78, "RPBE": 0.68, "PBEsol": 0.9}, "initial-state_part_in_r²SCAN_eV": 3.09, "final-state_part_in_r²SCAN_eV": -2.31}], "in_r²SCAN": {"bader_charge_without_and_with_the_hole_e": [-1.19, -1.18], "species'_gain_of_bader_electrons_with_the_hole": 0.67, "range_of_the_like_atoms'_initial-state_shifts_from_this_one_eV": [0.0, 0.05], "correction_for_the_hole's_images_already_included_eV": -0.01}}, {"line": "C 1s", "atom": "C3", "which_is": "C in Zr(NMe2)4, bonded to 3 H and N", "atoms_like_it_with_itself": 8, "bond_lengths_ang": {"H": [1.09, 1.1, 1.11], "N": [1.46]}, "height_over_the_clean_face's_outermost_heavy_atom_ang": 2.8, "binding_energy_eV": {"r²SCAN": 285.39, "RPBE": 285.33, "PBEsol": 285.25}, "shifts": [{"from": "free Zr(NMe2)4's C bonded to 3 H and N (the mean of 8 such atoms, at 290.89 eV in r²SCAN, which lie from 290.81 to 290.98)", "eV": {"r²SCAN": -0.36, "RPBE": -0.52, "PBEsol": -0.33}, "initial-state_part_in_r²SCAN_eV": 1.95, "final-state_part_in_r²SCAN_eV": -2.31}], "in_r²SCAN": {"bader_charge_without_and_with_the_hole_e": [0.28, -0.8], "species'_gain_of_bader_electrons_with_the_hole": 0.58, "range_of_the_like_atoms'_initial-state_shifts_from_this_one_eV": [-0.3, 0.08], "correction_for_the_hole's_images_already_included_eV": -0.02}}, {"line": "N 1s", "atom": "N4", "which_is": "N in Zr(NMe2)4, bonded to 2 C and Zr", "atoms_like_it_with_itself": 1, "bond_lengths_ang": {"C": [1.44, 1.45], "Zr": [2.11]}, "height_over_the_clean_face's_outermost_heavy_atom_ang": 4.6, "doubt": "With a hole in every cell the work function is under 2 eV, so the species probably draws too many electrons. In one such test, putting the holes twice as far apart cut those by 30%, and the line by 0.11 eV. The hole draws much of an electron from the slab, although it lies over 4 Å above the surface. That state may be weak in a spectrum, whose main line would then lie higher.", "binding_energy_eV": {"r²SCAN": 397.85, "RPBE": 397.81, "PBEsol": 397.94}, "shifts": [{"from": "free Zr(NMe2)4's N bonded to 2 C and Zr", "eV": {"r²SCAN": 0.14, "RPBE": -0.01, "PBEsol": 0.21}, "initial-state_part_in_r²SCAN_eV": 1.7, "final-state_part_in_r²SCAN_eV": -1.56}], "in_r²SCAN": {"bader_charge_without_and_with_the_hole_e": [-1.28, -1.19], "species'_gain_of_bader_electrons_with_the_hole": 0.73, "correction_for_the_hole's_images_already_included_eV": -0.18}}, {"line": "Rh 3d5/2", "atom": "Rh5", "which_is": "surface Rh bonded to 9 Rh, and to N and Zr of the species", "atoms_like_it_with_itself": 3, "bond_lengths_ang": {"Rh": "2.64 to 2.84", "species N": [2.17], "species Zr": [2.83]}, "height_over_the_clean_face's_outermost_heavy_atom_ang": 0.2, "binding_energy_eV": {"r²SCAN": 307.18, "RPBE": 307.15, "PBEsol": 307.14}, "shifts": [{"from": "the substrate's own line", "eV": {"r²SCAN": -0.04, "RPBE": -0.07, "PBEsol": -0.08}, "initial-state_part_in_r²SCAN_eV": -0.24, "final-state_part_in_r²SCAN_eV": 0.2}], "in_r²SCAN": {"bader_charge_without_and_with_the_hole_e": [-0.02, -0.11], "correction_for_the_hole's_images_already_included_eV": 0.0}}], "agreement_of_the_functionals": {"shifts_whose_sign_they_agree_on": 2, "shifts_whose_sign_they_disagree_on": 1, "other_shifts_within_0.1_eV_of_zero_in_one_or_more": 2, "their_mean_span": "0.19 eV, or 70% of the shifts' mean size"}, "clean_face's_top_atoms'_binding_energies_in_r²SCAN_eV": ["Rh bonded to 9 Rh, 0.0 Å deep: 306.79", "Rh bonded to 12 Rh, 2.2 Å deep: 307.41"], "structure": {"about": "In Å, with z along the outward normal. The atoms with lines are numbered, and the rest of the species and the slab's nearest atoms follow.", "cell_ang": [[10.714, 0.0, 0.0], [-5.357, 9.279, 0.0], [0.0, 0.0, 23.0]], "atoms": ["Zr1 0.00 0.00 0.00", "N2 1.88 -1.06 -0.19", "C3 -1.16 2.84 0.30", "N4 -0.08 -0.05 2.11", "Rh5 0.02 1.64 -2.31", "C -0.97 -0.57 3.11", "C 1.04 0.61 2.75", "H -0.47 -1.30 3.77", "H -1.36 0.23 3.77", "H -1.83 -1.07 2.67", "H 0.71 1.44 3.39", "H 1.74 1.02 2.02", "H 1.61 -0.09 3.39", "C -1.94 -2.48 0.24", "N -1.87 -1.08 -0.17", "C -3.12 -0.43 0.24", "H -2.77 -2.99 -0.29", "H -1.03 -3.01 -0.01", "H -2.14 -2.56 1.32", "H -3.13 0.63 -0.01", "H -3.29 -0.55 1.32", "H -3.99 -0.90 -0.28", "N 0.03 2.16 -0.20", "C 1.19 2.94 0.22", "H -2.07 2.32 0.01", "H -1.23 3.86 -0.12", "H -1.12 2.92 1.40", "H 2.13 2.44 -0.02", "H 1.20 3.92 -0.29", "H 1.15 3.14 1.30", "C 3.13 -0.44 0.24", "C 1.87 -2.43 0.31", "H 3.17 0.62 0.00", "H 3.28 -0.58 1.32", "H 4.00 -0.92 -0.27", "H 0.96 -2.96 0.02", "H 2.72 -3.00 -0.11", "H 1.96 -2.44 1.40", "Rh 1.45 -0.81 -2.29", "Rh -1.37 -0.79 -2.27", "Rh 2.70 6.18 -2.55", "Rh 1.38 3.90 -2.55", "Rh 6.70 -0.76 -2.55", "Rh 4.08 -0.76 -2.55", "Rh -1.33 3.91 -2.55", "Rh -2.63 6.17 -2.55", "Rh -2.68 1.58 -2.54", "Rh 2.73 1.57 -2.54", "Rh -5.32 6.17 -2.54", "Rh 0.03 0.01 -4.54", "Rh -1.29 2.31 -4.66", "Rh 1.36 2.31 -4.67", "Rh 0.03 6.20 -2.54", "Rh 4.06 3.87 -2.54", "Rh 5.38 1.57 -2.54", "Rh -4.00 3.88 -2.54"]}, "run_times": ["the ground state of a slab in VASP, in PBEsol and then RPBE and then r²SCAN (101 atoms): 2,635 s on 16 vCPUs (AMD EPYC).", "a core hole of a slab in VASP, in PBEsol and then RPBE and then r²SCAN, 5 runs (101 atoms): 1,938 to 2,739 s each on 16 vCPUs (AMD EPYC, Intel Xeon)."]}